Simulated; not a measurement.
{"material": "amorphous SiO₂/largely crystalline HfO₂ with an oxide layer of 75% Li and 25% Ba", "family": "dipole layers between amorphous silica and largely crystalline hafnia", "design": {"dopant": "Li", "codopant": "Ba", "share": 25}, "added_cations_1e14_per_cm2": {"Ba": 1.81, "Li": 5.44}, "method": "Learned potentials made this structure. NEP89 quenched the two films, and PET-MAD relaxed them, and then, with every mass set to 25 u, melted the middle of the stack at 5000 K, held it at 3200 K for 4.5 ps, cooled it to 1400 K in 9 ps and then to 100 K, and relaxed it. r²SCAN at 500 eV (PAW, Γ point, dipole correction) then relaxed it for up to 12 steps, towards 0.12 eV/Å. Atoms tagged 0 stayed where the potentials put them, and those tagged 2 moved as one body. The undoped stacks' and crystalline oxides' values were calculated beforehand in the DFT code, with the same PAW files. A threshold shift is the vacuum step of a blank, which is the same stack with a layer of HfO₂, less this stack's.", "check_against_measurements": "This method missed its check: for six elements, differences between mean shifts were 0.32 V off, where 0.25 was allowed and predicting no change gives 0.44. That supports a large change's direction, and not its size. The other quantities are unchecked. No measured shift was compared for Ba. No measured shift was compared for Li.", "limits": "There is no silicon channel, gate metal or fixed charge, and the layer was put at the interface by hand. The potentials have no explicit long-range electrostatics. PET-MAD's energies favour large dipoles more than r²SCAN's do, so it probably exaggerates differences between layers. The slab's free faces can set its gap. The melt's height is fixed by an assumed volume for each oxide, which the added thickness mostly repeats.", "note": "This is one small glass. Its step scatters from glass to glass by 0.6 to 1.2 V, depending on the layer, so only the mean of many is a prediction. A state's shares are as the DFT code divides it among the atoms, and another division would give other shares.", "zero_of_the_shifts": "The blank only adds HfO₂ to HfO₂, which should shift nothing, yet its vacuum step lies 0.26 ± 0.05 V from that of the stack with no layer, for an unknown cause. So the zero of these shifts is unsure by about that much, and those from the blank were mostly more negative than the measured ones.", "threshold_shift_of_all_cells_V": {"mean": -1.077, "standard_error": 0.077, "cells": 126, "mean_from_the_stack_with_no_layer": -0.805}, "r2SCAN": {"vacuum_step_hafnia_less_silica_eV": -1.582, "slab_gap_eV": 2.697, "highest_filled_state_shares": {"O": 0.94, "Si": 0.06, "Hf": 0.0, "Ba": 0.0, "Li": 0.0}, "lowest_empty_state_shares": {"O": 0.39, "Si": 0.0, "Hf": 0.61, "Ba": 0.0, "Li": 0.0}, "threshold_shift_V": 0.193, "largest_force_left_eV_per_angstrom": 0.1, "dopants": {"Ba": {"effective_coordination_number": 5.01, "oxygen_bond_angstrom": 2.685, "share_of_its_oxygens_on_Si": 0.1, "share_of_its_oxygens_on_Hf": 0.9}, "Li": {"effective_coordination_number": 2.86, "oxygen_bond_angstrom": 1.956, "share_of_its_oxygens_on_Si": 0.38, "share_of_its_oxygens_on_Hf": 0.62}}, "Si_O_Si_bridges": 46, "oxygens_on_one_Si": 4, "O_O_bonds": 0}, "structure_from_the_learned_potentials": {"cell_angstrom": [10.5, 10.5, 28.0], "elements": "O O O Si O O Si Si O O O O O O Si O O Si Si O O O Si O O Si Si Si Si O O O Si Si O O O O O O O O O Si O Si O O O O O O Si Si Si O Si O Si O Si O O Si O Si Si O O O O O O O Hf O O O Hf O O O Hf O O O O Hf Hf Hf O Hf Hf Hf O Hf Hf O Hf O Hf Hf O O O Hf Hf O O O O O Hf O O O Hf O O O Hf Hf O Hf O Hf Hf O O O O O O O O O Hf O O O O O O O Ba O Li Li O Li Li O Li Li O Ba O", "tags": "0010101110110011100001100000111101010111100011001100110001111111000011002121222112111212221121211121112122122111121222122221211111122211222212121111111111111", "positions_angstrom": [[1.993, 1.491, 8.823], [4.124, 2.274, 7.426], [2.119, 8.73, 12.33], [9.264, 4.665, 5.902], [8.716, 8.802, 9.8], [5.684, 2.677, 5.395], [4.846, 10.081, 9.473], [3.751, 4.205, 11.096], [8.116, 0.794, 10.354], [8.797, 4.752, 7.456], [7.637, 8.305, 12.106], [0.829, 5.726, 9.633], [2.145, 7.383, 7.886], [10.11, 0.345, 8.578], [7.594, 1.561, 13.165], [8.917, 8.27, 14.379], [3.487, 3.597, 9.646], [0.971, 0.713, 7.816], [4.201, 2.12, 5.82], [4.209, 0.537, 5.458], [8.827, 8.846, 5.912], [4.143, 2.954, 12.099], [8.665, 10.388, 9.216], [0.707, 1.694, 6.533], [6.186, 9.282, 5.891], [2.077, 8.446, 6.654], [9.853, 7.606, 6.221], [4.667, 9.713, 6.279], [4.729, 1.446, 11.707], [4.681, 8.635, 12.758], [8.59, 2.494, 12.308], [5.035, 5.207, 11.152], [0.854, 7.152, 8.851], [8.86, 3.651, 11.253], [7.365, 2.613, 7.526], [6.124, 9.312, 10.044], [4.688, 10.034, 7.868], [3.619, 9.335, 10.261], [7.713, 4.844, 11.534], [0.881, 8.275, 10.036], [6.119, 1.319, 12.509], [10.065, 7.369, 7.848], [2.804, 2.816, 5.247], [7.881, 3.848, 8.443], [4.868, 1.114, 10.12], [8.7, 9.085, 13.046], [1.689, 9.894, 7.258], [1.978, 3.761, 7.524], [10.326, 4.258, 11.648], [6.851, 6.885, 10.141], [3.549, 8.567, 5.978], [7.71, 10.076, 7.915], [3.569, 9.343, 11.896], [0.893, 5.387, 11.219], [2.926, 2.761, 8.393], [8.186, 3.61, 5.229], [1.425, 3.113, 6.139], [6.592, 4.548, 9.126], [7.337, 8.382, 10.497], [10.155, 9.282, 12.304], [6.525, 5.382, 10.506], [8.19, 0.072, 13.497], [0.422, 6.716, 12.069], [0.735, 8.282, 11.636], [9.304, 6.249, 5.485], [7.235, 2.443, 5.903], [7.643, 9.903, 6.304], [7.726, 0.898, 5.613], [8.849, 3.407, 9.67], [2.429, 4.996, 11.6], [0.268, 4.088, 5.568], [0.856, 7.983, 5.67], [8.296, 4.862, 22.719], [9.544, 8.407, 19.122], [1.751, 3.109, 22.343], [9.146, 2.981, 16.749], [8.293, 1.362, 22.714], [0.28, 10.11, 20.957], [9.666, 8.359, 21.244], [3.912, 1.371, 18.96], [5.599, 4.475, 14.9], [0.278, 3.111, 20.956], [5.498, 8.575, 17.209], [9.792, 6.874, 16.943], [9.452, 4.798, 19.172], [3.003, 10.117, 20.76], [4.304, 8.419, 19.156], [1.752, 10.11, 22.345], [1.752, 6.608, 22.338], [7.003, 6.609, 22.346], [6.587, 2.67, 17.501], [2.846, 3.391, 18.582], [4.418, 8.362, 21.241], [2.842, 9.894, 18.711], [3.046, 8.362, 22.711], [8.202, 9.93, 18.626], [8.581, 6.538, 18.506], [7.199, 8.02, 18.173], [6.999, 3.109, 22.343], [4.367, 6.931, 16.931], [8.226, 3.246, 18.54], [4.096, 3.241, 14.854], [0.603, 1.36, 22.771], [7.56, 5.088, 17.49], [3.046, 4.859, 22.709], [9.666, 1.36, 21.244], [10.494, 1.368, 16.984], [5.855, 8.363, 22.771], [5.528, 3.108, 20.953], [3.92, 10.02, 17.037], [9.073, 1.346, 18.968], [1.408, 8.839, 15.481], [5.079, 1.358, 17.172], [3.005, 6.611, 20.755], [6.09, 8.831, 15.413], [5.531, 6.611, 20.957], [4.413, 1.359, 21.243], [0.605, 4.862, 22.769], [2.019, 5.152, 17.953], [8.254, 10.11, 20.76], [7.001, 10.11, 22.343], [9.664, 4.86, 21.244], [8.296, 8.36, 22.717], [7.416, 3.971, 15.661], [0.605, 8.357, 22.77], [3.287, 6.535, 18.555], [0.385, 8.597, 17.065], [0.932, 1.175, 15.338], [1.163, 2.615, 17.967], [3.849, 3.076, 16.857], [2.682, 4.461, 14.493], [8.253, 6.61, 20.761], [0.28, 6.609, 20.949], [5.854, 4.86, 22.768], [6.414, 10.453, 17.888], [9.244, 10.024, 16.875], [4.417, 4.86, 21.239], [5.852, 1.359, 22.77], [2.999, 3.105, 20.756], [3.045, 1.361, 22.719], [4.263, 4.844, 19.191], [8.25, 3.113, 20.759], [1.882, 8.056, 18.338], [5.532, 10.111, 20.95], [4.052, 6.8, 14.353], [3.621, 0.443, 12.339], [7.895, 9.564, 15.416], [8.621, 6.871, 15.443], [7.414, 2.265, 14.591], [8.608, 6.03, 13.044], [5.362, 9.96, 14.068], [1.094, 10.418, 17.961], [0.612, 10.078, 14.272], [2.54, 10.494, 15.649], [4.639, 1.275, 15.192], [0.564, 4.664, 15.862], [8.577, 5.166, 14.69]]}, "structure_after_r2SCAN": {"cell_angstrom": [10.5, 10.5, 28.0], "elements": "O O O Si O O Si Si O O O O O O Si O O Si Si O O O Si O O Si Si Si Si O O O Si Si O O O O O O O O O Si O Si O O O O O O Si Si Si O Si O Si O Si O O Si O Si Si O O O O O O O Hf O O O Hf O O O Hf O O O O Hf Hf Hf O Hf Hf Hf O Hf Hf O Hf O Hf Hf O O O Hf Hf O O O O O Hf O O O Hf O O O Hf Hf O Hf O Hf Hf O O O O O O O O O Hf O O O O O O O Ba O Li Li O Li Li O Li Li O Ba O", "tags": "0010101110110011100001100000111101010111100011001100110001111111000011002121222112111212221121211121112122122111121222122221211111122211222212121111111111111", "positions_angstrom": [[1.993, 1.491, 8.823], [4.124, 2.274, 7.426], [2.074, 8.789, 12.326], [9.264, 4.665, 5.902], [8.705, 8.781, 9.766], [5.684, 2.677, 5.395], [4.83, 10.084, 9.467], [3.745, 4.219, 11.08], [8.123, 0.755, 10.371], [8.797, 4.752, 7.456], [7.612, 8.231, 12.051], [0.816, 5.725, 9.626], [2.145, 7.383, 7.886], [10.11, 0.345, 8.578], [7.567, 1.524, 13.106], [8.852, 8.214, 14.324], [3.494, 3.595, 9.64], [0.971, 0.713, 7.816], [4.201, 2.12, 5.82], [4.209, 0.537, 5.458], [8.827, 8.846, 5.912], [4.146, 2.976, 12.088], [8.668, 10.38, 9.218], [0.707, 1.694, 6.533], [6.186, 9.282, 5.891], [2.077, 8.446, 6.654], [9.853, 7.606, 6.221], [4.667, 9.713, 6.279], [4.7, 1.461, 11.669], [4.629, 8.706, 12.77], [8.568, 2.502, 12.295], [5.021, 5.228, 11.124], [0.854, 7.152, 8.851], [8.845, 3.665, 11.254], [7.365, 2.613, 7.526], [6.099, 9.305, 10.039], [4.688, 10.034, 7.868], [3.597, 9.347, 10.253], [7.686, 4.863, 11.508], [0.873, 8.28, 10.024], [6.089, 1.307, 12.451], [10.065, 7.369, 7.848], [2.804, 2.816, 5.247], [7.881, 3.848, 8.443], [4.847, 1.124, 10.088], [8.647, 9.042, 12.996], [1.689, 9.894, 7.258], [1.978, 3.761, 7.524], [10.313, 4.269, 11.643], [6.823, 6.878, 10.053], [3.549, 8.567, 5.978], [7.71, 10.076, 7.915], [3.523, 9.394, 11.886], [0.884, 5.39, 11.211], [2.926, 2.761, 8.393], [8.186, 3.61, 5.229], [1.425, 3.113, 6.139], [6.573, 4.525, 9.105], [7.318, 8.365, 10.444], [10.107, 9.253, 12.278], [6.505, 5.386, 10.463], [8.13, 0.024, 13.431], [0.451, 6.721, 12.066], [0.718, 8.285, 11.619], [9.304, 6.249, 5.485], [7.235, 2.443, 5.903], [7.643, 9.903, 6.304], [7.726, 0.898, 5.613], [8.838, 3.409, 9.672], [2.423, 5.002, 11.582], [0.268, 4.088, 5.568], [0.856, 7.983, 5.67], [8.22, 4.792, 22.616], [9.478, 8.342, 19.026], [1.676, 3.04, 22.24], [9.084, 2.913, 16.657], [8.218, 1.293, 22.611], [0.204, 10.041, 20.854], [9.591, 8.29, 21.141], [3.851, 1.305, 18.863], [5.518, 4.427, 14.806], [0.202, 3.042, 20.852], [5.436, 8.523, 17.132], [9.726, 6.801, 16.866], [9.382, 4.73, 19.073], [2.927, 10.048, 20.656], [4.245, 8.362, 19.054], [1.677, 10.041, 22.242], [1.677, 6.539, 22.236], [6.927, 6.54, 22.244], [6.521, 2.622, 17.4], [2.78, 3.327, 18.46], [4.343, 8.292, 21.138], [2.783, 9.836, 18.61], [2.971, 8.292, 22.608], [8.13, 9.863, 18.533], [8.507, 6.471, 18.42], [7.126, 7.957, 18.105], [6.923, 3.04, 22.24], [4.29, 6.892, 16.829], [8.168, 3.178, 18.441], [4.03, 3.194, 14.74], [0.528, 1.291, 22.668], [7.485, 5.028, 17.412], [2.971, 4.79, 22.606], [9.59, 1.291, 21.14], [10.424, 1.288, 16.872], [5.78, 8.294, 22.668], [5.453, 3.039, 20.85], [3.852, 9.963, 16.931], [9.019, 1.277, 18.876], [1.368, 8.687, 15.423], [5.02, 1.304, 17.067], [2.929, 6.542, 20.652], [6.057, 8.775, 15.35], [5.455, 6.542, 20.854], [4.338, 1.29, 21.14], [0.53, 4.793, 22.666], [1.964, 5.093, 17.828], [8.178, 10.041, 20.657], [6.926, 10.041, 22.24], [9.589, 4.791, 21.141], [8.221, 8.291, 22.614], [7.322, 3.918, 15.588], [0.53, 8.288, 22.667], [3.216, 6.47, 18.45], [0.321, 8.521, 17.002], [0.832, 1.024, 15.226], [1.111, 2.564, 17.799], [3.781, 3.002, 16.749], [2.62, 4.418, 14.407], [8.177, 6.541, 20.658], [0.205, 6.54, 20.846], [5.778, 4.79, 22.665], [6.353, 10.402, 17.798], [9.176, 9.948, 16.791], [4.342, 4.79, 21.136], [5.777, 1.29, 22.667], [2.924, 3.036, 20.653], [2.969, 1.292, 22.616], [4.188, 4.783, 19.087], [8.175, 3.044, 20.656], [1.813, 7.995, 18.278], [5.457, 10.042, 20.848], [3.948, 6.782, 14.285], [3.552, 0.502, 12.286], [7.842, 9.512, 15.356], [8.532, 6.823, 15.405], [7.378, 2.206, 14.54], [8.392, 6.075, 13.023], [5.317, 9.99, 14.072], [1.038, 10.353, 17.858], [0.567, 9.919, 14.178], [2.45, 10.386, 15.572], [4.624, 1.23, 15.09], [0.466, 4.618, 15.751], [8.462, 5.137, 14.627]]}, "run_times": ["melt and quench of 2 cells with the learned potential PET-MAD, 64 runs (157 atoms): 1,957 to 4,808 s each on 4 vCPUs (AMD EPYC, Intel Xeon).", "r²SCAN relaxation, 126 runs (157 atoms): 85 to 944 s each on 16 vCPUs (AMD EPYC, Intel Xeon).", "HSE06 single point, 4 runs (157 atoms): 383 to 562 s each on 16 vCPUs (AMD EPYC)."]}